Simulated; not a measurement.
{"formula": "Ti2CrPt", "space_group": "Fm-3m", "property": "relaxed structure and formation energy", "method": {"name": "r²SCAN", "program": "dft", "known_error": "On alloys and other crystals with few anions or none in our tests, it missed measured formation enthalpies by 0.05 eV per atom and volumes by 1.5% on average. Its competing phases and elements may have used any of our builds. Put on one zero, their energies agreed within 0.13 meV per atom in nine of ten, but about one magnetic run in fifty ended in another state."}, "notes": ["A learned potential took the relaxation's first steps, and DFT finished it. No distortion of lower symmetry was looked for, except any that an order of spins or orbitals brings, so the crystal may be unstable against one.", "The hull is built from a list of measured and predicted phases of these elements, in the same method. Most of those were relaxed by a learned potential and then loosely by DFT, which in a few left the potential's cell as it was.", "In our tests the cohesive energies of 22 transition metals missed by 0.4 eV per atom on average, and a compound carries its elements' errors in proportion.", "The states at the Fermi level are averaged over about 0.1 eV.", "The formation energy is relative to ω-Ti (lower in r²SCAN than its usual form), antiferromagnetic bcc Cr and fcc Pt.", "Our list of phases has no other structure of this formula, so none was compared.", "r²SCAN puts the magnetic metals Cr, Fe and Co too low in energy beside many of their compounds, so one that has been made can seem unstable, most of all where that element is among its competing phases. In our tests, the formation energies of CoSb, Co₂P, Zr₂Co, HfCo₂, FeGe, FeSi and Cr₃Si lay about 0.1 to 0.2 eV per atom above measured ones, but those of Pt's alloys with Cr or Fe (CrPt₃, FePt, FePt₃ and Fe₃Pt) lay about as far below."], "structure": {"cell": {"a": 6.141}, "sites": [["Ti", "8c", 0.25, 0.25, 0.25], ["Cr", "4a", 0, 0, 0], ["Pt", "4b", 0.5, 0.5, 0.5]], "relaxed_in": "r²SCAN", "before_relaxation": {"source": "a calculated one from the Alexandria database", "space_group": "Fm-3m", "cell": {"a": 6.168}, "sites": [["Ti", "8c", 0.25, 0.25, 0.25], ["Cr", "4a", 0, 0, 0], ["Pt", "4b", 0.5, 0.5, 0.5]]}}, "values": {"formation_energy_eV_per_atom": -0.514, "energy_above_hull_meV_per_atom": 92, "cohesive_energy_eV_per_atom": 5.15, "band_gap_eV": 0.0, "states_at_fermi_level_per_eV_per_atom": 0.22, "unenhanced_sommerfeld_coefficient_mJ_per_K2_per_mol_of_atoms": 0.52, "density_g_per_cm3": 9.83, "volume_Å3_per_atom": 14.48, "magnetic_order": "none", "formation_energy_with_spin_orbit_eV_per_atom": -0.522, "band_gap_with_spin_orbit_eV": 0.0, "states_at_fermi_level_with_spin_orbit_per_eV_per_atom": null, "dimensions_of_bonding": 3, "is_polar": false, "nearest_neighbours_Å": {"Ti–Cr": 2.66, "Ti–Pt": 2.66}, "neighbours": {"Ti": "4 Cr at 2.66 Å, 4 Pt at 2.66 Å and 6 Ti at 3.07 Å", "Cr": "8 Ti at 2.66 Å and 6 Pt at 3.07 Å", "Pt": "8 Ti at 2.66 Å and 6 Cr at 3.07 Å"}, "lowest_mixture_of_other_formulas": [{"formula": "Ti5Pt3", "space_group": "P-4m2", "share_of_atoms": 0.5, "formation_energy_eV_per_atom": -0.866, "structure_is_by_analogy": true}, {"formula": "Ti3Pt", "space_group": "Pm-3n", "share_of_atoms": 0.25, "formation_energy_eV_per_atom": -0.694, "structure_is_from": "the Materials Project"}, {"formula": "Cr", "share_of_atoms": 0.25}], "energy_above_that_mixture_meV_per_atom": 92}, "notes_on_the_results": {"notes": ["The values with spin–orbit coupling rest on a further run, with no atom moved. All the others leave it out. The states vary steeply with energy near the Fermi level, so their average can be far from the density at that level itself.", "The relaxed crystal is itself among the listed phases, one built by analogy with a form of Ti₂MoPt.", "No lower state came from starting with parallel or opposed spins.", "It has no gap, as the valence and conduction bands overlap, by at least 0.60 eV.", "With spin–orbit coupling it has no gap, as the valence and conduction bands overlap by at least 0.34 eV. Without it there is none, as they overlap by at least 0.60 eV. The two overlaps come from different k-points, so a change in them needn't all be the coupling's."]}, "run_times": {"relaxation_and_ground_state": ["The learned potential PET-OMat, first guess at the structure, which DFT may not use (4 atoms): 9 s on 4 vCPUs (Intel Xeon).", "r²SCAN single point, 8 runs: from 5 s (4 atoms, 8×8×8 k-mesh, light settings) to 33 s (16 atoms, 128 k-points, spin-polarised, light settings) on 4 vCPUs, summing to 98 s.", "r²SCAN relaxation, 2 runs (4 atoms): 8 s (9×9×9 k-mesh, 5 steps) and 14 s (15×15×15 k-mesh, 4 steps) on 4 vCPUs (Intel Xeon).", "r²SCAN single point, 3 runs (spin-polarised, light settings): from 12 s (4 atoms, 8×8×8 k-mesh) to 8.2 min (8 atoms, 256 k-points) on 4 vCPUs (Intel Xeon), summing to 12 min.", "r²SCAN single point with band energies, 4 runs (4 atoms, 9×9×9 k-mesh): from 6 s (bands at 11 k-points) to 15 s (bands at 416 k-points) on 4 vCPUs (Intel Xeon), summing to 36 s.", "r²SCAN single point with density of states (4 atoms, 13×13×13 k-mesh): 10 s on 4 vCPUs (Intel Xeon).", "r²SCAN+SOC single point with density of states (4 atoms, 13×13×13 k-mesh): 12 s on 16 vCPUs (Intel Xeon).", "r²SCAN+SOC single point with band energies (4 atoms, 13×13×13 k-mesh, bands at 10 k-points): 22 s on 4 vCPUs (Intel Xeon).", "Together these used 62 vCPU-minutes."]}}